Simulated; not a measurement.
{"formula": "LaZr2Cu", "space_group": "P4mm", "property": "plasma frequency and Fermi velocity", "method": {"name": "r²SCAN", "program": "The DFT code and BoltzTraP2 26.3.1", "known_error": "In our tests on 28 metals, its plasma frequencies missed the measured ones by 13% in the median and were mostly too high, most of all in the magnets Fe and FeSn, at 1.7 and 2.6 times the measured."}, "notes": ["BoltzTraP2 interpolated the bands from 528 irreducible k-points. The sums over the Fermi surface are at 300 K, without spin–orbit coupling. The plasma frequency is Drude's, unscreened. All electrons are taken to have one mean free path λ, which isn't calculated. Correlations that make electrons heavier are left out."], "structure": {"cell": {"a": 3.319, "c": 8.561}, "sites": [["La", "1a", 0, 0, 0], ["Zr", "1a", 0, 0, 0.428], ["Zr", "1b", 0.5, 0.5, 0.6677], ["Cu", "1b", 0.5, 0.5, 0.2567]], "relaxed_in": "r²SCAN", "starting_structure": "a calculated one from the Alexandria database"}, "values": {"plasma_frequency_eV": 3.71, "rms_fermi_velocity_1e5_m_per_s": 4.24, "resistivity_times_mean_free_path_1e-16_ohm_m2": 15.6, "lowest_plasma_frequency_eV": 2.58, "highest_plasma_frequency_eV": 4.16, "resistivity_times_mean_free_path_along_best_axis_1e-16_ohm_m2": 12.5, "resistivity_times_mean_free_path_along_worst_axis_1e-16_ohm_m2": 30.0}, "ground_state": {"method": "r²SCAN", "program": "dft", "energy_above_hull_meV_per_atom": 80, "magnetic_order": "none"}, "notes_on_the_results": {"notes": ["The plasma frequency is 4.16 eV in the ab plane and 2.58 along c, with a root mean square of 3.71. On their own k-mesh, these sums have 0.69 states per eV and atom at the Fermi level.", "The resistivity times λ is 12.5 × 10⁻¹⁶ Ω m² in the ab plane and 30.0 along c, with a harmonic mean of 15.6."]}, "run_times": {"this_property": ["r²SCAN single point with band energies, 5 runs (4 atoms, 432 k-points): from 12 s (bands at 90 k-points) to 24 s (bands at 528 k-points) on 4 vCPUs (AMD EPYC), summing to 95 s.", "BoltzTraP2, band interpolation and Boltzmann transport, 3 runs (4 atoms, 5 bands): from 4 s (90 irreducible k-points) to 6 s (528 irreducible k-points) on 4 vCPUs (AMD EPYC), summing to 14 s.", "Together these used 7.3 vCPU-minutes."]}}